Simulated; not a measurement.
{"formula": "Bi4SiSe7", "space_group": "P-3m1", "property": "effective masses", "method": {"name": "r²SCAN+rVV10 without spin–orbit coupling or phonons, as the bare bands' conductivity masses, averaged over each edge's carriers at 300 K", "program": "The DFT code and BoltzTraP2 26.3.1", "known_error": "In our tests on two lead chalcogenides, of whose gaps spin–orbit coupling takes much, masses without it were about four times the measured ones or more."}, "notes": ["A carrier's mass is the harmonic mean over directions.", "The distance to the next band is the least at one k-point, among the states within 0.1 eV of the edge.", "Coordinates of k are in the reciprocal axes of the conventional cell.", "The remaining notes are on the crystal's structure and ground state.", "The ground state's two gaps alone don't show whether spin–orbit coupling has inverted the bands.", "Without spin–orbit coupling, the gap in r²SCAN+rVV10 of a compound of Pb, Bi or Po can be far wider than the real one, as it is in PbTe and Bi₂Te₃.", "With spin–orbit coupling a gap in r²SCAN+rVV10 is usually too narrow, unless the bands are inverted, so it needn't be nearer the real one than the gap without."], "caution": "Some of these results are doubtful; see the notes after them.", "structure": {"cell": {"a": 4.093, "c": 22.798}, "sites": [["Bi", "2d", "1/3", "2/3", 0.152], ["Bi", "2d", "1/3", "2/3", 0.4143], ["Si", "1a", 0, 0, 0], ["Se", "1b", 0, 0, 0.5], ["Se", "2c", 0, 0, 0.2214], ["Se", "2d", "1/3", "2/3", 0.655], ["Se", "2d", "1/3", "2/3", 0.9355]], "relaxed_in": "r²SCAN+rVV10", "starting_structure": "a calculated one from the Alexandria database"}, "values": {"electron_mass_mₑ": 0.22, "electron_masses_by_direction_mₑ": {"in the ab plane": 0.16, "along c": 1.6}, "electron_density_of_states_mass_mₑ": 0.26, "effective_density_of_conduction_states_at_300_K_per_cm3": 3.3e+18, "conduction_bottom_at": "A", "distance_to_the_next_conduction_band_eV": 0.13, "hole_mass_mₑ": 1.0, "hole_masses_by_direction_mₑ": {"in the ab plane": 0.92, "along c": 1.4}, "hole_density_of_states_mass_mₑ": 3.1, "effective_density_of_valence_states_at_300_K_per_cm3": 1.4e+20, "valence_top_at": "near k = (0.3, 0, 0.22)", "distance_to_the_next_valence_band_eV": 0.1}, "ground_state": {"method": "r²SCAN+rVV10", "program": "dft", "energy_above_hull_meV_per_atom": 112, "magnetic_order": "none"}, "notes_on_the_results": {"notes": ["Spin–orbit coupling, which is left out, takes much of HSE06's gap, so the real masses may be far from these, and even several times lighter.", "The valence band comes within 0.02 eV of its top at A too.", "Spin–orbit coupling may invert these bands, which would make these masses false."]}, "run_times": {"this_property": ["r²SCAN+rVV10 single point with band energies, 6 runs (12 atoms, 144 k-points): from 10 s (bands at 28 k-points) to 63 s (bands at 166 k-points) on 16 vCPUs, summing to 3.0 min.", "r²SCAN+rVV10 single point with band energies (12 atoms, 144 k-points, bands at 1 k-point): 20 s on 4 vCPUs (AMD EPYC).", "BoltzTraP2, band interpolation and Boltzmann transport (12 atoms, 5 bands, 493 irreducible k-points): 20 s on 4 vCPUs (AMD EPYC).", "Together these used 50 vCPU-minutes."]}}